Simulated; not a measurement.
{"molecule": "V(OH)2", "what": "The cross section and rate for the ionisation of dihydroxovanadium by electrons, with its polarisability, in the gas", "formula": "H2O2V", "ligands": {"OH": "hydroxo"}, "about": "Each species is calculated as one molecule in vacuum, in its lowest form found. Molecules are chosen to fill series, and some have never been made.", "series": ["The ions of M(OH)2, in the gas", "The ions of VX2, in the gas", "The ions of VCp₂₋ₙ(OH)ₙ, in the gas", "The ions of V(OH)ₙ, in the gas"], "method": {"structure": "The lowest form found of the neutral, a quartet, from starts that the learned potential OrbMol-v2 proposed. It was relaxed in ωB97X-D3(BJ), in PySCF.", "cross_section": "The binary-encounter-Bethe (BEB) model of Kim and Rudd (Phys. Rev. A 50, 3954), a formula with no fitted constant, on the binding and kinetic energies of Hartree–Fock orbitals from PySCF 2.15.1. Those are in def2-TZVP. The level with the largest share (98%) of the orbital that ωB97X-D3(BJ)'s ion lacks is moved to ωB97M-V's vertical ionisation energy, as is any that lies above that, and the others keep Hartree–Fock's energies, which are often too deep. The rates depend strongly on those levels, so they're rougher than the peak. It's the total over all the ions that a collision gives, but leaves out excitation followed by autoionisation. Orbitals of like energies are listed together. Atoms beyond Ne have that basis uncontracted, and SBKJC core potentials, after Huo and Kim (Chem. Phys. Lett. 319, 576). Ionisation from those cores is left out.", "on_G₀W₀'s_levels": "The same sum, on ωB97X-D3(BJ)'s orbitals in that basis, with their binding energies from PySCF's G₀W₀ (density-fitted, by analytic continuation), and with no level moved. Each estimates a band of the photoelectron spectrum, without spin–orbit coupling, though beyond about 20 eV a real band often breaks up into satellites. Levels that DFT puts deeper than 40 eV only keep DFT's energies, and are marked so. A level's make-up is Löwdin's, in the free atoms' orbitals. Each spin has levels of its own, which only roughly stand for the ion's multiplets.", "dipole_and_polarisability": "ωB97M-V without its VV10 term, in PySCF, with all electrons in x2c-TZVPPall and diffuse functions. The polarisability is the electronic part alone, from the dipole in small static fields."}, "checks_against_measurements": ["On 1 measured peak cross section of a transition metal's compound, BEB on Hartree–Fock's levels is off by 0.30 Å² (2.0%), but that is too few to judge. BEB on G₀W₀'s levels is off by 9.7%.", "The rates, and the cross sections away from the peak, aren't checked.", "On 23 measured first photoelectron bands of transition metals' compounds (mostly closed shells), G₀W₀ is off by a mean of 0.25 eV (2.6%) and at most 0.7 eV, which passes the limit of 5% that was set beforehand. Their deeper levels aren't checked.", "On 16 measured polarisabilities (of hydrides, halides, three metallocenes and OsO4), ωB97M-V is off by a mean of 0.31 Å³ (3.6%), which passes the limit of 6% that was set beforehand, as do its trends. It had no case like this one, so this counts as unchecked."], "vertical_ionisation_energy_eV": {"ωB97M-V": 7.76, "PBE0-D3(BJ)": 7.81, "r²SCAN-D4": 7.84, "B2GP-PLYP-D3(BJ)": 7.77, "CCSD(T)": 7.84}, "Hartree–Fock_orbitals_[binding_eV,kinetic_eV,electrons]": [[9.6, 82.7, 1, "moved to the ionisation energy"], [12.0, 124.4, 2], [12.5, 56.0, 2], [12.9, 57.1, 4], [13.3, 57.5, 2], [17.0, 59.1, 2], [18.6, 54.3, 1], [19.1, 59.4, 1], [34.2, 75.0, 3], [34.7, 74.4, 1], [50.3, 74.2, 2], [52.7, 72.1, 1], [57.0, 74.3, 1], [58.2, 74.2, 2], [84.2, 40.7, 1], [89.8, 40.9, 1], [558.1, 794.4, 4]], "BEB_cross_section_Å²": {"8 eV": 0.0133, "10 eV": 0.136, "12 eV": 0.253, "15 eV": 0.934, "20 eV": 2.34, "30 eV": 4.44, "50 eV": 6.36, "70 eV": 7.03, "100 eV": 7.2, "200 eV": 6.24, "500 eV": 3.95, "1000 eV": 2.48}, "its_peak": {"eV": 94, "Å²": 7.21}, "BEB_rate_coefficient_for_Maxwellian_electrons_m³_per_s": {"kT = 2 eV": {"value": 2e-16, "with_the_methods'_highest_and_lowest_ionisation_energies": [1.9e-16, 2e-16]}, "kT = 3 eV": {"value": 1.4e-15, "with_the_methods'_highest_and_lowest_ionisation_energies": [1.4e-15, 1.4e-15]}, "kT = 5 eV": {"value": 8.7e-15, "with_the_methods'_highest_and_lowest_ionisation_energies": [8.6e-15, 8.7e-15]}, "kT = 10 eV": {"value": 4.5e-14, "with_the_methods'_highest_and_lowest_ionisation_energies": [4.5e-14, 4.5e-14]}}, "on_G₀W₀'s_levels": {"G₀W₀_levels_[binding_eV,kinetic_eV,electrons,make-up]": [[7.7, 77.2, 1, "55% V 3d, 39% V 4s"], [8.5, 123.1, 2, "98% V 3d"], [11.5, 58.7, 4, "99% O 2p"], [12.0, 59.8, 4, "85% O 2p"], [15.9, 61.9, 2, "76% O 2p"], [17.5, 58.6, 2, "68% O 2p"], [29.9, 75.6, 4, "76% O 2s"], [45.4, 73.8, 2, "100% V 3p", "DFT's"], [47.2, 72.0, 1, "96% V 3p", "DFT's"], [49.1, 73.9, 3, "99% V 3p", "DFT's"], [73.6, 40.4, 1, "98% V 3s", "DFT's"], [76.5, 40.7, 1, "98% V 3s", "DFT's"], [522.2, 793.8, 4, "100% O 1s", "DFT's"]], "BEB_cross_section_Å²": {"8 eV": 0.0161, "10 eV": 0.258, "12 eV": 0.596, "15 eV": 1.69, "20 eV": 3.39, "30 eV": 5.7, "50 eV": 7.79, "70 eV": 8.49, "100 eV": 8.6, "200 eV": 7.34, "500 eV": 4.61, "1000 eV": 2.87}, "its_peak": {"eV": 88, "Å²": 8.63}, "BEB_rate_coefficient_for_Maxwellian_electrons_m³_per_s": {"kT = 2 eV": 3.7e-16, "kT = 3 eV": 2.4e-15, "kT = 5 eV": 1.3e-14, "kT = 10 eV": 6.1e-14}, "agreement": "Its first level, at 7.73 eV, is within 1% of ωB97M-V's vertical ionisation energy. Its peak is 20% above that on Hartree–Fock's levels, and its rate at kT = 3 eV is 71% above theirs."}, "in_ωB97M-V": {"dipole_moment_D": 0.04, "mean_polarisability_Å³": 6.67}, "atoms_in_ωB97X-D3(BJ)_Å": "V 0.000 0.000 0.000; O -1.192 -1.113 -0.735; H -1.835 -1.706 -1.111; O 1.183 1.106 0.758; H 1.812 1.688 1.174", "run_times": ["ωB97X-D3(BJ) relaxations of a neutral species, with its vibrations, and its single points in four functionals and with spin–orbit coupling, and its ions at that structure, its Hartree–Fock orbitals and its dipole in small fields, in PySCF (5 atoms): 568 s on 4 vCPUs (AMD EPYC).", "ωB97X-D3(BJ) single points of a neutral and its cation, with the neutral's Hartree–Fock orbitals and G0W0 levels, in PySCF (5 atoms): 44 s on 4 vCPUs (AMD EPYC)."]}